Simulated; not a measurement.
{"formula": "Bi14WO24", "space_group": "P1", "property": "electric field gradients and quadrupole couplings", "method": {"name": "r²SCAN", "program": "dft", "known_error": "In our tests on 74 crystals, 83 quadrupole couplings of various elements lay typically 10% from the measured ones, and within 25% four times in five, though small ones can be far off."}, "notes": ["The gradients are for atoms at rest. Vzz is the tensor's principal value of largest size. A coupling is the size of eQVzz/h, for the isotope's tabulated quadrupole moment Q (Stone, IAEA, INDC(NDS)-0833, 2021, and for Bi arXiv:2503.19488). A site's number counts its element's sites in the structure's order. The gradients are calculated with harder PAW data than usual, which can change the gradients at elements other than Bi by about a tenth.", "Spin–orbit coupling is left out, which can move the gradients at and beside Bi and W. In our tests it moved some heavy elements' by next to nothing, and Bi's in Bi₂Se₃ by over half.", "The remaining notes are on the crystal's structure and ground state.", "With spin–orbit coupling a gap in r²SCAN is usually too narrow, so it needn't be nearer the real one than the gap without."], "caution": "Some of these results are doubtful; see the notes after them.", "values": {"sites": {"Bi1": {"Vzz_1e21_V_per_m2": -33.8, "asymmetry": 0.09, "Vzz_axis": "at 56° to its shortest bond (to O)", "isotope": "209Bi", "quadrupole_coupling_size_MHz": 345, "highest_NQR_line_MHz": 57.4}, "Bi2": {"Vzz_1e21_V_per_m2": -45.0, "asymmetry": 0.3, "Vzz_axis": "at 38° to its shortest bond (to O)", "isotope": "209Bi", "quadrupole_coupling_size_MHz": 459, "highest_NQR_line_MHz": 75.9}, "Bi3": {"Vzz_1e21_V_per_m2": -49.1, "asymmetry": 0.36, "Vzz_axis": "at 34° to its shortest bond (to O)", "isotope": "209Bi", "quadrupole_coupling_size_MHz": 501, "highest_NQR_line_MHz": 82.7}, "Bi4": {"Vzz_1e21_V_per_m2": -34.9, "asymmetry": 0.31, "Vzz_axis": "at 46° to its shortest bond (to O)", "isotope": "209Bi", "quadrupole_coupling_size_MHz": 357, "highest_NQR_line_MHz": 59.0}, "Bi5": {"Vzz_1e21_V_per_m2": -24.3, "asymmetry": 0.21, "Vzz_axis": "at 37° to its shortest bond (to O)", "isotope": "209Bi", "quadrupole_coupling_size_MHz": 248, "highest_NQR_line_MHz": 41.3}, "Bi6": {"Vzz_1e21_V_per_m2": -47.6, "asymmetry": 0.48, "Vzz_axis": "at 37° to its shortest bond (to O)", "isotope": "209Bi", "quadrupole_coupling_size_MHz": 485, "highest_NQR_line_MHz": 79.4}, "Bi7": {"Vzz_1e21_V_per_m2": -30.2, "asymmetry": 0.19, "Vzz_axis": "at 36° to its shortest bond (to O)", "isotope": "209Bi", "quadrupole_coupling_size_MHz": 308, "highest_NQR_line_MHz": 51.2}, "Bi8": {"Vzz_1e21_V_per_m2": -56.2, "asymmetry": 0.27, "Vzz_axis": "at 34° to its shortest bond (to O)", "isotope": "209Bi", "quadrupole_coupling_size_MHz": 574, "highest_NQR_line_MHz": 95.0}, "Bi9": {"Vzz_1e21_V_per_m2": -45.2, "asymmetry": 0.31, "Vzz_axis": "at 32° to its shortest bond (to O)", "isotope": "209Bi", "quadrupole_coupling_size_MHz": 461, "highest_NQR_line_MHz": 76.3}, "Bi10": {"Vzz_1e21_V_per_m2": -53.1, "asymmetry": 0.2, "Vzz_axis": "at 27° to its shortest bond (to O)", "isotope": "209Bi", "quadrupole_coupling_size_MHz": 542, "highest_NQR_line_MHz": 90.1}, "Bi11": {"Vzz_1e21_V_per_m2": -44.3, "asymmetry": 0.46, "Vzz_axis": "at 36° to its shortest bond (to O)", "isotope": "209Bi", "quadrupole_coupling_size_MHz": 452, "highest_NQR_line_MHz": 74.0}, "Bi12": {"Vzz_1e21_V_per_m2": -40.0, "asymmetry": 0.08, "Vzz_axis": "at 57° to its shortest bond (to O)", "isotope": "209Bi", "quadrupole_coupling_size_MHz": 408, "highest_NQR_line_MHz": 67.9}, "Bi13": {"Vzz_1e21_V_per_m2": -51.8, "asymmetry": 0.28, "Vzz_axis": "at 42° to its shortest bond (to O)", "isotope": "209Bi", "quadrupole_coupling_size_MHz": 529, "highest_NQR_line_MHz": 87.6}, "Bi14": {"Vzz_1e21_V_per_m2": -26.2, "asymmetry": 0.1, "Vzz_axis": "at 38° to its shortest bond (to O)", "isotope": "209Bi", "quadrupole_coupling_size_MHz": 268, "highest_NQR_line_MHz": 44.6}, "W": {"Vzz_1e21_V_per_m2": 6.75, "asymmetry": 0.54}, "O1": {"Vzz_1e21_V_per_m2": -2.66, "asymmetry": 0.12, "isotope": "17O", "quadrupole_coupling_size_MHz": 1.65, "highest_NQR_line_MHz": 0.493}, "O2": {"Vzz_1e21_V_per_m2": 7.18, "asymmetry": 0.62, "isotope": "17O", "quadrupole_coupling_size_MHz": 4.44, "highest_NQR_line_MHz": 1.25}, "O3": {"Vzz_1e21_V_per_m2": 6.37, "asymmetry": 0.69, "isotope": "17O", "quadrupole_coupling_size_MHz": 3.94, "highest_NQR_line_MHz": 1.1}, "O4": {"Vzz_1e21_V_per_m2": -3.2, "asymmetry": 0.46, "isotope": "17O", "quadrupole_coupling_size_MHz": 1.98, "highest_NQR_line_MHz": 0.572}, "O5": {"Vzz_1e21_V_per_m2": -2.89, "asymmetry": 0.75, "isotope": "17O", "quadrupole_coupling_size_MHz": 1.79, "highest_NQR_line_MHz": 0.493}, "O6": {"Vzz_1e21_V_per_m2": 7.55, "asymmetry": 0.52, "isotope": "17O", "quadrupole_coupling_size_MHz": 4.68, "highest_NQR_line_MHz": 1.34}, "O7": {"Vzz_1e21_V_per_m2": 6.19, "asymmetry": 0.77, "isotope": "17O", "quadrupole_coupling_size_MHz": 3.83, "highest_NQR_line_MHz": 1.05}, "O8": {"Vzz_1e21_V_per_m2": -3.1, "asymmetry": 0.9, "isotope": "17O", "quadrupole_coupling_size_MHz": 1.92, "highest_NQR_line_MHz": 0.516}, "O9": {"Vzz_1e21_V_per_m2": -2.83, "asymmetry": 0.39, "isotope": "17O", "quadrupole_coupling_size_MHz": 1.75, "highest_NQR_line_MHz": 0.511}, "O10": {"Vzz_1e21_V_per_m2": 7.7, "asymmetry": 0.53, "isotope": "17O", "quadrupole_coupling_size_MHz": 4.77, "highest_NQR_line_MHz": 1.36}, "O11": {"Vzz_1e21_V_per_m2": 1.25, "asymmetry": 0.57, "isotope": "17O", "quadrupole_coupling_size_MHz": 0.774, "highest_NQR_line_MHz": 0.22}, "O12": {"Vzz_1e21_V_per_m2": 6.71, "asymmetry": 0.63, "isotope": "17O", "quadrupole_coupling_size_MHz": 4.15, "highest_NQR_line_MHz": 1.17}, "O13": {"Vzz_1e21_V_per_m2": 0.99, "asymmetry": 0.53, "isotope": "17O", "quadrupole_coupling_size_MHz": 0.613, "highest_NQR_line_MHz": 0.175}, "O14": {"Vzz_1e21_V_per_m2": 7.33, "asymmetry": 0.57, "isotope": "17O", "quadrupole_coupling_size_MHz": 4.54, "highest_NQR_line_MHz": 1.29}, "O15": {"Vzz_1e21_V_per_m2": 6.6, "asymmetry": 0.64, "isotope": "17O", "quadrupole_coupling_size_MHz": 4.08, "highest_NQR_line_MHz": 1.15}, "O16": {"Vzz_1e21_V_per_m2": 1.3, "asymmetry": 0.71, "isotope": "17O", "quadrupole_coupling_size_MHz": 0.804, "highest_NQR_line_MHz": 0.223}, "O17": {"Vzz_1e21_V_per_m2": 7.47, "asymmetry": 0.51, "isotope": "17O", "quadrupole_coupling_size_MHz": 4.62, "highest_NQR_line_MHz": 1.32}, "O18": {"Vzz_1e21_V_per_m2": -0.48, "asymmetry": 1.0, "isotope": "17O", "quadrupole_coupling_size_MHz": 0.3, "highest_NQR_line_MHz": 0.079}, "O19": {"Vzz_1e21_V_per_m2": 6.44, "asymmetry": 0.66, "isotope": "17O", "quadrupole_coupling_size_MHz": 3.99, "highest_NQR_line_MHz": 1.12}, "O20": {"Vzz_1e21_V_per_m2": -3.17, "asymmetry": 0.81, "isotope": "17O", "quadrupole_coupling_size_MHz": 1.96, "highest_NQR_line_MHz": 0.534}, "O21": {"Vzz_1e21_V_per_m2": -2.87, "asymmetry": 0.54, "isotope": "17O", "quadrupole_coupling_size_MHz": 1.78, "highest_NQR_line_MHz": 0.507}, "O22": {"Vzz_1e21_V_per_m2": 6.79, "asymmetry": 0.62, "isotope": "17O", "quadrupole_coupling_size_MHz": 4.21, "highest_NQR_line_MHz": 1.18}, "O23": {"Vzz_1e21_V_per_m2": 6.55, "asymmetry": 0.66, "isotope": "17O", "quadrupole_coupling_size_MHz": 4.06, "highest_NQR_line_MHz": 1.13}, "O24": {"Vzz_1e21_V_per_m2": -2.93, "asymmetry": 0.76, "isotope": "17O", "quadrupole_coupling_size_MHz": 1.82, "highest_NQR_line_MHz": 0.5}}}, "structure": {"cell": {"a": 8.773, "b": 8.8, "c": 10.597, "alpha": 114.23, "beta": 114.21, "gamma": 89.84}, "sites": [["Bi", "1a", 0, 0, 0], ["Bi", "1a", 0.0245, 0.4951, 0.3381], ["Bi", "1a", 0.0817, 0.9403, 0.6553], ["Bi", "1a", 0.1195, 0.4359, 0.0056], ["Bi", "1a", 0.2098, 0.872, 0.3162], ["Bi", "1a", 0.2791, 0.3493, 0.6588], ["Bi", "1a", 0.3452, 0.7786, 0.0061], ["Bi", "1a", 0.4249, 0.2823, 0.3375], ["Bi", "1a", 0.4896, 0.7442, 0.6555], ["Bi", "1a", 0.6183, 0.6896, 0.3416], ["Bi", "1a", 0.6874, 0.1558, 0.6603], ["Bi", "1a", 0.7745, 0.6607, -0.0007], ["Bi", "1a", 0.8266, 0.0866, 0.3356], ["Bi", "1a", 0.9086, 0.5609, 0.6925], ["W", "1a", 0.54, 0.1918, 0.9698], ["O", "1a", 0.0141, 0.6211, 0.1609], ["O", "1a", 0.0412, 0.033, 0.4832], ["O", "1a", 0.0638, 0.403, 0.5131], ["O", "1a", 0.1016, 0.8205, 0.8466], ["O", "1a", 0.1576, 0.518, 0.846], ["O", "1a", 0.1776, 0.3402, 0.244], ["O", "1a", 0.2252, 0.7109, 0.4849], ["O", "1a", 0.2555, 0.9786, 0.1557], ["O", "1a", 0.3127, 0.6776, 0.1627], ["O", "1a", 0.3793, 0.222, 0.4908], ["O", "1a", 0.4244, 0.3452, 0.0391], ["O", "1a", 0.4349, 0.5921, 0.7539], ["O", "1a", 0.4428, 0.0998, 0.7641], ["O", "1a", 0.5566, 0.8886, 0.494], ["O", "1a", 0.5527, 0.5485, 0.5], ["O", "1a", 0.5371, 0.0273, 0.0267], ["O", "1a", 0.6703, 0.8464, 0.245], ["O", "1a", 0.7538, 0.2874, 0.0369], ["O", "1a", 0.7362, 0.2216, 0.5088], ["O", "1a", 0.7988, 0.7623, 0.8463], ["O", "1a", 0.8593, 0.4635, 0.8468], ["O", "1a", 0.8854, 0.7263, 0.5078], ["O", "1a", 0.9345, 0.0957, 0.7559], ["O", "1a", 0.9517, 0.9145, 0.154]], "relaxed_in": "r²SCAN", "starting_structure": "a calculated one from the Materials Project"}, "ground_state": {"method": "r²SCAN", "program": "dft", "energy_above_hull_meV_per_atom": 5, "magnetic_order": "none"}, "notes_on_the_results": {"notes": ["By Löwdin's projections, Bi10's p orbital along the axis of Vzz holds 0.69 electrons, and the two across it 0.53 each on average; Bi13's p orbital along the axis of Vzz holds 0.71 electrons, and the two across it 0.53 each on average; Bi8's p orbital along the axis of Vzz holds 0.71 electrons, and the two across it 0.53 each on average. These counts move charge from anions to cations, so they compare only between sites with like neighbours, and to about 0.03 electron. In our tests an imbalance of under 0.2 electron followed the gradient poorly.", "Where the asymmetry is near 1, Vzz's sign and axis say little.", "The remaining notes are on the crystal's structure and ground state.", "The crystal's relaxation moved far from the starting structure.", "Learned potentials relaxed some other structures of this formula and put them higher, and DFT didn't calculate them, so one may still be lower.", "The ground state's band edges weren't searched for again with spin–orbit coupling, so its gap with that may be too wide.", "Without spin–orbit coupling, a wide gap in r²SCAN of an oxide of Bi is typically within about 10% of the measured edge of absorption."]}, "run_times": {"this_property": ["r²SCAN single point with electric field gradients (39 atoms, 72 k-points, 800 eV cutoff): 3.7 min on 16 vCPUs (AMD EPYC).", "r²SCAN single point (39 atoms, 72 k-points): 82 s on 16 vCPUs (AMD EPYC).", "Together these used 81 vCPU-minutes."]}}